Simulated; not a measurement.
{"formula": "Sc3Se", "space_group": "I-4", "property": "relaxed structure and formation energy", "method": {"name": "r²SCAN", "program": "dft", "known_error": "On compounds other than oxides and halides in our tests, it missed measured formation enthalpies by 0.06 eV per atom and volumes by 1.6% on average. Its competing phases and elements may have used any of our builds. Put on one zero, their energies agreed within 0.13 meV per atom in nine of ten, but about one magnetic run in fifty ended in another state."}, "notes": ["A learned potential took the relaxation's first steps, and DFT finished it. No distortion of lower symmetry was looked for, except any that an order of spins or orbitals brings, so the crystal may be unstable against one.", "The hull is built from a list of measured and predicted phases of these elements, in the same method. Most of those were relaxed by a learned potential and then loosely by DFT, which in a few left the potential's cell as it was.", "In our tests the cohesive energies of 22 transition metals missed by 0.4 eV per atom on average, and a compound carries its elements' errors in proportion.", "The states at the Fermi level are averaged over about 0.1 eV.", "A label such as Sc1 counts that element's sites, in the structure's order.", "The formation energy is relative to hcp Sc (ferromagnetic in r²SCAN, unlike the real metal; the moments lower that metal by about 40 meV per Sc atom) and trigonal Se."], "caution": "Some of these results are doubtful; see the notes after them.", "structure": {"cell": {"a": 11.178, "c": 5.433}, "sites": [["Sc", "8g", 0.0333, 0.1377, 0.225], ["Sc", "8g", 0.083, 0.6065, 0.0104], ["Sc", "8g", 0.1762, 0.7151, 0.5044], ["Se", "8g", 0.0458, 0.1984, 0.7193]], "relaxed_in": "r²SCAN", "before_relaxation": {"source": "a calculated one from the Alexandria database", "space_group": "I-4", "cell": {"a": 11.181, "c": 5.441}, "sites": [["Sc", "8g", 0.0323, 0.1378, 0.2255], ["Sc", "8g", 0.0835, 0.6069, 0.0129], ["Sc", "8g", 0.1771, 0.715, 0.5058], ["Se", "8g", 0.0451, 0.1992, 0.7195]]}}, "values": {"formation_energy_eV_per_atom": -0.827, "energy_above_hull_meV_per_atom": 91, "cohesive_energy_eV_per_atom": 4.48, "band_gap_eV": 0.0, "states_at_fermi_level_per_eV_per_atom": 0.86, "unenhanced_sommerfeld_coefficient_mJ_per_K2_per_mol_of_atoms": 2.02, "density_g_per_cm3": 4.18, "volume_Å3_per_atom": 21.21, "magnetic_order": "ferromagnetic", "kind_of_order_is_decided_in_this_method": true, "net_moment_μB_per_formula_unit": 0.62, "dimensions_of_bonding": 3, "is_polar": false, "nearest_neighbours_Å": {"Sc–Se": 2.77}, "neighbours": {"Sc1": "4 Se at 2.77 to 2.83 Å and 8 Sc at 3.16 to 3.53 Å", "Sc2": "2 Se at 2.83 and 3.05 Å and 12 Sc at 3.02 to 3.54 Å", "Sc3": "3 Se (1 at 2.79, 1 at 2.91 and 1 at 2.95 Å) and 10 Sc at 3.12 to 3.49 Å", "Se": "9 Sc at 2.77 to 3.05 Å"}, "lowest_mixture_of_other_formulas": [{"formula": "ScSe", "space_group": "P6_3/mmc", "share_of_atoms": 0.5, "formation_energy_eV_per_atom": -1.836, "structure_is_by_analogy": true}, {"formula": "Sc", "share_of_atoms": 0.5}], "energy_above_that_mixture_meV_per_atom": 91}, "notes_on_the_results": {"notes": ["Through its 4 Se, Sc1 shares edges with 7 Sc, and corners with 18 Sc (Sc–Se–Sc 68 to 151°). Through its 2 Se, Sc2 shares an edge with 1 Sc, and corners with 14 Sc (Sc–Se–Sc 69 to 143°). Through its 3 Se, Sc3 shares edges with 3 Sc, and corners with 18 Sc (Sc–Se–Sc 68 to 141°).", "Another structure of this formula, one from Alexandria in space group Cmcm, lies 66 meV per atom below the crystal. That structure has a formation energy of −0.892 eV per atom and 21.3 Å³ per atom, and is listed with 8 atoms in its primitive cell. On its own mesh of k-points, that structure's gap is zero in r²SCAN (a full calculation may find another magnetic order, and a gap that differs by about 1 eV).", "The ScSe in the mixture lies 33 meV per atom below a measured form, which is in space group Fm-3m (COD 1537916).", "DFT often gives a metal weak moments that the real one lacks, so this one's may not be real."]}, "run_times": {"relaxation_and_ground_state": ["The learned potential PET-MAD, first guess at the structure, which DFT may not use (16 atoms): 14 s on 4 vCPUs (AMD EPYC).", "r²SCAN single point, 2 runs (16 atoms): 26 s (160 k-points, light settings) and 29 s (24 k-points, spin-polarised) on 4 vCPUs (AMD EPYC).", "r²SCAN single point, 9 runs (spin-polarised): from 24 s (16 atoms, 160 k-points, light settings) to 3.8 min (32 atoms, 80 k-points, light settings) on 16 vCPUs (AMD EPYC), summing to 16 min.", "r²SCAN relaxation, 2 runs (spin-polarised): 69 s (16 atoms, 160 k-points, 6 steps) and 3.7 min (32 atoms, 72 k-points, 5 steps) on 16 vCPUs (AMD EPYC).", "r²SCAN single point (64 atoms, 48 k-points, spin-polarised, light settings): 2.4 h on 16 vCPUs (AMD EPYC).", "r²SCAN single point with band energies (16 atoms, 320 k-points, bands at 101 k-points, spin-polarised): 2.0 min on 16 vCPUs (AMD EPYC).", "Together these used 44 vCPU-hours."]}}